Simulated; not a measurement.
{"formula": "ZnO", "space_group": "P6_3mc", "property": "point defect", "of": {"defect": "In on Zn's site"}, "method": {"name": "r²SCAN supercell at one k-point, searched from several starting structures in PBEsol, relaxed in VASP, given its energies by single points in our DFT code, corrected for its size, and set against HSE06's band edges, with VASP's changes of energy in a larger supercell of 140 atoms", "program": "VASP 6.6.1 for the supercells' structures, with our DFT code for their energies, our DFT code for the band edges and the permittivity, and pydefect 0.10.1 for the correction", "known_error": "Twenty donors' levels were 0.15 eV from measured ones on average, but the seven deeper than 0.1 eV were 0.4 off and the worst 1.4; formation energies were 0.5 eV off for Schottky and Frenkel pairs, nearly all in halides, and a like calculation of neutral oxygen vacancies was 0.8 eV off; those tests had no larger supercell. All those tests but the oxygen vacancies' had VASP's energies for the supercells, and not our DFT code's. The cells weren't relaxed again in our DFT code, which would usually change the energies only slightly."}, "notes": ["Charges from +1 to −1 were calculated, in a supercell of 72 atoms whose images lie 9.7 Å apart. There, at one mean-value k-point, away from Γ, VASP relaxed eight defect structures with PBEsol, and then, with r²SCAN, the best at each charge that the defect held. A relaxation stops, often at its first step in the second functional, once it is predicted to gain under 4 meV more in the first or 8 meV in the second, and that gain is counted. One that runs out of steps may have up to 50 meV left. The size correction (after Kumagai and Oba) uses a static permittivity of 8.8 to 9.7 by axis.", "The remaining notes are on the crystal's structure and ground state.", "The gap of an oxide of Zn, Cd, In or tetravalent Sn in r²SCAN is often half the real one."], "caution": "Some of these results are doubtful; see the notes after them.", "values": {"host_band_gap_eV": 2.53, "stable_charges": [1, 0], "further_charges_may_be_stable": true, "transition_levels": [{"charges": "+1/0", "above_valence_band_eV": 2.49, "below_conduction_band_eV": 0.03, "kind": "shallow donor"}], "formation_energy_with_fermi_level_at_valence_band_top_eV": {"+1": -1.99, "0": 0.51}, "formation_energy_with_fermi_level_in_mid_gap_eV": -0.72, "growth_for_these_energies": {"favours_the_defect": "most", "chemical_potentials_from_elements_at_0_K_eV": {"In": -0.03, "Zn": -0.21}, "in_equilibrium_with": ["solid InO from Alexandria"]}}, "measured": ["Measured on ZnO (wurtzite, P63mc): defect level below the conduction band 63.2 meV, or 0.0632 eV (for In, donor, Zn site, liquid-helium temperature).", "Measured on ZnO (P63mc): defect level below the conduction band 63.2 meV (for In, donor, Zn site).", "Measured on ZnO (P63mc): defect level below the conduction band 63 meV (for In, donor, Zn site).", "Measured on ZnO (wurtzite, P63mc): defect level below the conduction band 63.2 meV (for In, donor, Zn site, liquid-helium temperature).", "Measured on ZnO (P63mc): defect level below the conduction band 63.2 meV (for In, donor, In on Zn site, photoluminescence)."], "structure": {"cell": {"a": 3.235, "c": 5.212}, "sites": [["Zn", "2b", "1/3", "2/3", 0], ["O", "2b", "1/3", "2/3", 0.3795]], "relaxed_in": "r²SCAN", "starting_structure": "a measured one from the Crystallography Open Database"}, "ground_state": {"method": "r²SCAN", "program": "our DFT code", "energy_above_hull_meV_per_atom": 0, "magnetic_order": "none"}, "notes_on_the_results": {"notes": ["Aligned by the mean electrostatic potential, HSE06's valence-band top lies 0.92 eV below r²SCAN's, and its conduction-band bottom 0.38 eV above r²SCAN's, whose gap is 1.23 eV with the supercell's settings. Unless it is said below, a deep level stays put while those edges move, so its depth changes by that edge's shift.", "The formation energies and levels are from single points in our DFT code with r²SCAN, at the same k-point, on the structures that VASP relaxed: the perfect cell's and the defect's at a charge of +1. The elements' energies are our DFT code's too, as the chemical potentials are. The structures, the spins, the orbitals that decide which states count, the band masses and the changes in the larger supercell are VASP's. So are r²SCAN's own gap and band edges above.", "With r²SCAN, VASP also relaxed the states that are stable or nearly so in a larger supercell, of 140 atoms whose images lie 12.4 Å apart, and corrected them likewise. That changed their energies by −0.03 eV at +1. The results include those changes, while the structures and any other state's energy are the first cell's. Counting from the valence-band top, the first cell alone gave (+1/0) shallow, about 0.034 eV from the conduction-band bottom by a hydrogen-like model.", "The level (+1/0) is shallow: no deeper state of its electron was found by a search that began in PBEsol, and a hydrogen-like model with a calculated band mass of 0.2 free-electron masses binds it by roughly 0.034 eV.", "At a charge of +1, it has 4 O at 2.06 Å, where Zn had 4 O at 1.97 Å.", "At a charge of −1 each of the search's usual starting structures that settled in PBEsol left the extra electrons in its conduction band, which lies too low, or just below it, in an orbital that reaches far from the defect. In the perfect supercell, the best of nine other k-points puts the lowest empty level 1.32 eV higher than the usual one does. So four distorted starting structures were relaxed again at that k-point, whose total energies can't be set against the usual one's. None gave a settled structure with those electrons localised below the usual k-point's conduction band. A DX centre isn't ruled out.", "O₂ is taken as no richer than at 1000 K and 1 bar, and all else is at 0 K. With the Fermi level less than 1.99 eV above the valence-band top its energy is below zero, so it would form until it had pushed the Fermi level back.", "Only the nearest neighbours are listed, so longer bonds may be left out. HSE06 often makes so wide a gap too narrow, by a few tenths of an eV or, in the widest, by over 2 eV, so levels may lie further from one edge or both than is given, and one just inside the true gap may be missed. The edges' error also passes into the formation energies of charged states, and of those with a shallow or localised carrier."]}, "run_times": {"this_property": ["Our DFT code, r²SCAN single point, 3 runs: from 4 s (4 atoms, 245 k-points) to 39 s (72 atoms, 1 k-point, charged cell) on 4 vCPUs (Intel Xeon), summing to 59 s.", "Our DFT code, HSE06 single point with band energies (4 atoms, 405 k-points, bands at 1 k-point): 16 s on 16 vCPUs (AMD EPYC).", "Our DFT code, r²SCAN single point with band energies (4 atoms, 486 k-points, bands at 4 k-points): 6 s on 4 vCPUs (Intel Xeon Platinum 8488C).", "Our DFT code, r²SCAN DFPT Γ-point phonons, permittivity and Born charges with their ground state (4 atoms, 600 k-points, 600-point k-mesh for the density and further k-points of its own for the field's response): 44 s on 4 vCPUs (Intel Xeon).", "pydefect, finite-size charge corrections, 8 runs: 2 to 3 s each on 4 vCPUs (Intel Xeon), summing to 17 s.", "Its runs, timed or not, include those on the perfect crystal, and any on an element, but not those behind its hull of competing phases."]}}